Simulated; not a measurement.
{"formula": "CdZn4Te4S", "space_group": "Imm2", "property": "point defect", "of": {"defect": "Al on Zn's site", "site": ["Zn", "4d", 0, 0.4078, 0.0528]}, "method": {"name": "DD-RSH-CAM supercell at one k-point, with the atoms held where r²SCAN+rVV10 left them after a search in PBEsol, and corrected for its size", "program": "VASP 6.6.1, with our DFT code for the band gap and the permittivities, and pydefect 0.10.1 for the correction", "known_error": "Seventeen donors' levels were 0.19 eV from measured ones on average, but the six deeper than 0.1 eV were 0.4 off and the worst 1.7."}, "notes": ["Charges from +1 to −1 were calculated, in a supercell of 50 atoms whose images lie 10.5 Å apart. There, at one mean-value k-point, away from Γ, VASP relaxed 13 defect structures with PBEsol, and then, with r²SCAN+rVV10, the best at each charge that the defect held. A relaxation stops, often at its first step in the second functional, once it is predicted to gain under 4 meV more in the first or 8 meV in the second, and that gain is counted. One that runs out of steps may have up to 50 meV left. The size correction (after Kumagai and Oba) uses a static permittivity of 10.2 to 10.3 by axis. Of two sites it is on the one that is lowest at a charge of +1, by 0.12 eV in PBEsol. Its other charges were started only there, and on another site its levels may differ.", "Only the nearest neighbours are listed, so longer bonds may be left out.", "The remaining notes are on the crystal's structure and ground state.", "The gap in r²SCAN+rVV10 is typically 20 to 30% too narrow, by our tests.", "With spin–orbit coupling a gap in r²SCAN+rVV10 is usually too narrow, so it needn't be nearer the real one than the gap without."], "caution": "Some of these results are doubtful; see the notes after them.", "structure": {"cell": {"a": 4.276, "b": 21.19, "c": 6.039}, "sites": [["Cd", "2a", 0, 0, 0], ["Zn", "4d", 0, 0.2031, 0.0543], ["Zn", "4d", 0, 0.4078, 0.0528], ["Te", "4d", 0, 0.1009, 0.3018], ["Te", "4d", 0, 0.3045, 0.3023], ["S", "2b", 0, 0.5, 0.2638]], "relaxed_in": "r²SCAN+rVV10", "starting_structure": "a calculated one, made by putting other elements into a structure from the Materials Project or the Crystallography Open Database and relaxing it with the learned potential PET-OMat"}, "values": {"host_band_gap_eV": 2.43, "stable_charges": [1, -1], "further_charges_may_be_stable": true, "transition_levels": [{"charges": "+1/-1", "above_valence_band_eV": 2.36, "below_conduction_band_eV": 0.07}]}, "ground_state": {"method": "r²SCAN+rVV10", "program": "our DFT code", "energy_above_hull_meV_per_atom": 28, "magnetic_order": "none"}, "notes_on_the_results": {"notes": ["VASP then ran DD-RSH-CAM on three of the defect's structures and on the perfect cell, with the atoms held. Those are the states that were stable in r²SCAN or might become so, and the hybrid hasn't tested any other charge. The valence-band top is the perfect cell's highest level, moved by r²SCAN's step from its k-point to the true top, and the gap of 2.4 eV is DD-RSH-CAM's by our DFT code. These values leave out spin–orbit coupling, which narrows the ground state's gap by 0.20 eV. DD-RSH-CAM's share of exact exchange falls from 100% at short range to 14% at long range, which is the inverse of the crystal's electronic permittivity, and is half way between at 0.4 Å.", "As the Fermi level rises through the gap, the defect's charge goes from +1 to −1. (+1/−1) lies 2.36 eV above the valence-band top and 0.07 eV below the conduction-band bottom. It takes more than one electron at once, but there the charge 0 lies 0.05 eV higher by a hydrogen-like estimate, so near that a negative U isn't shown.", "Counting from the valence-band top, the study from r²SCAN+rVV10's energies, in HSE06's gap of 2.0 eV, has (+1/0) shallow, about 0.018 eV from the conduction-band bottom by a hydrogen-like model.", "At a charge of +1, it has 1 S at 2.29 Å and 3 Te at 2.63 to 2.66 Å, where Zn had 1 S at 2.33 Å and 3 Te at 2.63 to 2.66 Å. At a charge of −1, it has 1 S at 2.28 Å, 1 Cd at 2.59 Å and 2 Te at 2.72 to 2.75 Å, where Zn had 1 S at 2.33 Å and 3 Te at 2.63 to 2.66 Å (of which 1 Te is now 3.28 Å away), and lies 0.9 Å off the site, and one Cd atom has moved 0.7 Å off its site.", "A charge of 0 came out stable in r²SCAN, and here its energy is only an estimate, so the level that skips it may be false.", "The level (+1/−1) lies so near the conduction-band bottom that the charge −1 may not be stable."]}, "run_times": {"this_property": ["Our DFT code, r²SCAN DFPT permittivity and Born charges with their ground state (10 atoms, 64 k-points, 432-point k-mesh for the density and further k-points of its own for the field's response): 1.8 min on 16 vCPUs (AMD EPYC).", "Our DFT code, RPA@r²SCAN dielectric matrix at one q-point with its ground state (10 atoms, 9 k-points, 1,141 empty bands, 150 eV screening cutoff): 83 s on 16 vCPUs (AMD EPYC).", "Our DFT code, DD-RSH-CAM single point (10 atoms, 48 k-points): 98 s on 16 vCPUs (AMD EPYC).", "Our DFT code, DD-RSH-CAM's screened stand-in single point with band energies (10 atoms, 48 k-points, bands at 1 k-point): 2.8 min on 16 vCPUs (AMD EPYC).", "Our DFT code, r²SCAN single point (10 atoms, 36 k-points): 5 s on 4 vCPUs (AMD EPYC 9R45).", "Our DFT code, r²SCAN single point (10 atoms, 200 k-points): 8 s on 16 vCPUs (Intel Xeon).", "Our DFT code, r²SCAN single point with band energies, 3 runs (10 atoms): from 15 s (36 k-points, bands at 4 k-points) to 32 s (36 k-points, bands at 60 k-points) on 4 vCPUs (Intel Xeon), summing to 68 s.", "Our DFT code, HSE06 single point with band energies (10 atoms, 48 k-points, bands at 1 k-point): 57 s on 16 vCPUs (AMD EPYC).", "Our DFT code, r²SCAN DFPT Γ-point phonons, permittivity and Born charges with their ground state (10 atoms, 64 k-points, 432-point k-mesh for the density and further k-points of its own for the field's response): 7 s on one H100 GPU.", "pydefect, finite-size charge corrections, 15 runs: 2 to 3 s each on 4 vCPUs, summing to 39 s.", "Its runs, timed or not, include those on the perfect crystal, and the semilocal search for the defect's structures."]}}